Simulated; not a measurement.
{"step": "Ru(cyclo[CH2CHCHCHCHCH])(CO)3* → Ru(CO)3* + cyclo[CH2CHCHCHCHCH]*", "face": "Ru(10-15)", "about": "Part of a network of reactions for the thermal atomic layer deposition of Ru on itself. The slab was cut from the crystal at rev-vdW-DF2's lattice (a = 2.711, c = 4.276 Å), and is 7.2 Å thick, with its lowest 50% of atoms held. It has narrow (0001) terraces, between steps of both close-packed sorts. In rev-vdW-DF2's tests of this slab with Cl, CO and an adatom, a finer k-mesh than the energies' moved an energy of adsorption by up to 0.01 eV (0.6%), a wider cell (where the site was the same) by 0.01 eV (0.6%), and more held layers by 0.13 eV (7.0%), where the percentages are of those energies' mean size.", "method": "Plane-wave PAW DFT in our DFT code. rev-vdW-DF2 made the structures and vibrations, from starts that learned potentials proposed, and r²SCAN+rVV10, optB88-vdW and RPBE are single points on those structures. optB88-vdW is close kin to rev-vdW-DF2, so their agreement shows little, and RPBE has no dispersion, so it binds large fragments too weakly. A star marks what is adsorbed. Each fragment is alone in its cell on a clean face, where a film that grows is crowded and rough. Energies are electronic, with no zero-point energy unless they say so. The slab is Ru100, with its lowest 50 atoms held, in a cell of 1.69 nm² by 25 Å, with a dipole correction. Its k-mesh is 2×2 shifted for structures and 2×2 shifted for energies, which are extrapolated from a Gaussian smearing of 0.2 eV. Each energy had a search for lower electronic states. rev-vdW-DF2's also tested for a magnet, and the other methods have spin only where it found one. Wavenumbers are with the slab held still, so by the reduced mass the stretch of a bond to one of its atoms is too low, by up to about half where that atom is much the lighter. Reactants and products are each at their lowest found, and apart, from runs that aren't among those timed here. Atoms count as bonded within 1.22 times the sum of their covalent radii plus 0.1 Å, and hollows of different stacking aren't told apart.", "search": "The learned potential PET-MAD began 32 scans, and refined the lowest, which it also tried at 24 other places. Another learned potential climbed from 32 copies of the lowest tops. DFT tried 2 of the lowest paths, and a lower one may exist. Moves between sites and conformers are taken to be faster than the step. One calculator jumped between all these structures, which is the likely cause of any warning on its trajectory's energy.", "known_errors": ["Against 15 barriers of small molecules on Ru, Rh, Ir and NiAl, derived from measurements (three are those of functionals that match molecular beams, one of them RPBE), the mean absolute error was 0.41 eV (46% of the mean size) in rev-vdW-DF2, 0.50 (55%) in r²SCAN+rVV10, 0.35 (39%) in optB88-vdW and 0.16 (18%) in RPBE. On average rev-vdW-DF2 put the 7 from the gas 0.56 eV (77%) too low, the 5 splittings on the surface 0.29 eV (31%) too low and the 3 recombinations 0.28 eV (22%) too high. In rev-vdW-DF2, 29 differences between them of over 0.2 eV (0.87 on average) were 58% off, and 86% had the right sign. So rev-vdW-DF2 missed our pass mark (0.2 eV and 25%, with differences under 50% off and 85% right in sign). RPBE met it. Trends between faces are barely tested. No measured case had a halogen, a precursor or a large ligand, or was on Mo or a silicide.", "In all 26 whole reactions that were checked against tabulated enthalpies (of metal halides, carbonyls and RuO₄), all four methods put the way from the gaseous precursor to the film too far uphill, by a mean 1.6 to 1.9 eV a molecule (47% to 57% of the mean size). Their spread doesn't show this error, and how it's shared among the steps is unknown.", "A random 162 steps were searched again on PET-MAD alone, about three times as hard and from another seed. In rev-vdW-DF2 its top was over 0.1 eV lower (about 14% of a typical barrier) in 24, and that much higher in 11. Only 10 of the lower ones were converged saddles that lead to the products, and those were at most 0.5 eV lower.", "As a test of the program alone, VASP made r²SCAN+rVV10 single points on the same structures for 1099 steps of smaller fragments without spin. Its barriers differed from our DFT code's by a mean 0.004 eV (0.6% of their mean size), and by at most 0.03."], "outcome": "The top is a saddle that was converged on DFT's forces, with a negative curvature along its mode. DFT relaxations from its two sides gave the structures before and after it. Those could stop at 0.05 eV/Å, so either may be a shelf and no true minimum.", "top_above_the_reactants_eV": {"rev-vdW-DF2": 0.35, "r²SCAN+rVV10": 0.37, "optB88-vdW": 0.32, "RPBE": 0.21, "range": "0.16 eV, 51% of their mean size (0.05 eV without RPBE)"}, "reaction_energy_eV": {"rev-vdW-DF2": -0.89, "r²SCAN+rVV10": -0.97, "optB88-vdW": -0.97, "RPBE": -1.46, "range": "0.57 eV, 53% of their mean size (0.08 eV without RPBE)", "signs": "agree"}, "rates": {"about": "By transition-state theory, at kT/h over the highest in free energy of the top and the two sides, with no tunnelling, diffusion or count of equivalent paths. Where two fragments meet, a constant is per site, and is to be multiplied by both coverages. The adsorbate's atoms vibrate harmonically on a rigid slab, with imaginary modes and those under 50 cm⁻¹ raised to that, which understates the entropy of what is loosely bound.", "°C": [200, 300, 400], "forward": {"rev-vdW-DF2_zero_point_change_to_the_top_eV": 0.01, "rev-vdW-DF2_prefactor_over_the_top_at_300_°C_per_s": "1.3e+13", "log10_rate_constant_per_s": {"rev-vdW-DF2": [9.3, 10.0, 10.5], "r²SCAN+rVV10": [9.1, 9.8, 10.3], "optB88-vdW": [9.6, 10.2, 10.6], "RPBE": [10.8, 11.2, 11.5], "range": [1.7, 1.4, 1.2], "range_without_RPBE": [0.5, 0.4, 0.3]}}, "backward": {"rev-vdW-DF2_zero_point_change_to_the_top_eV": -0.06, "rev-vdW-DF2_prefactor_over_the_top_at_300_°C_per_s": "6.8e+11", "log10_rate_constant_per_s": {"rev-vdW-DF2": [-0.7, 1.5, 3.1], "r²SCAN+rVV10": [-1.8, 0.6, 2.3], "optB88-vdW": [-1.3, 1.0, 2.6], "RPBE": [-5.3, -2.3, -0.2], "range": [4.6, 3.8, 3.3], "range_without_RPBE": [1.1, 0.9, 0.8]}}}, "in_rev-vdW-DF2": {"apart": {"Ru(cyclo[CH2CHCHCHCHCH])(CO)3*": "Ru to 5 Ru; C to 1 Ru (×5); C to 2 Ru (×2); O to 1 Ru (×2)", "Ru(CO)3*": "Ru to 5 Ru; C to 1 Ru (×2); O to 1 Ru", "cyclo[CH2CHCHCHCHCH]*": "C to 1 Ru (×4)"}, "along_the_path": {"before": {"eV_against_the_top_on_the_structures_mesh": -0.09, "parting_Ru1–C6_Å": 2.3, "bonded": "Ru to 5 Ru; C to 1 Ru (×4); C to 2 Ru; C to 3 Ru; O to 1 Ru (×2)"}, "top": {"eV_against_the_top_on_the_structures_mesh": 0.0, "parting_Ru1–C6_Å": 2.59, "bonded": "Ru to 5 Ru; C to 1 Ru (×4); C to 2 Ru; C to 3 Ru; O to 1 Ru (×2)"}, "after": {"eV_against_the_top_on_the_structures_mesh": -0.88, "parting_Ru1–C6_Å": 3.95, "bonded": "Ru to 5 Ru; C to 1 Ru (×6); C to 2 Ru; O to 1 Ru"}}, "at_the_top": {"bonds_to_the_slab_Å": {"Ru1–Ru(s)": [2.7, 2.73, 2.82, 2.86, 2.89], "C2–Ru(s)": [2.16], "C4–Ru(s)": [2.36], "C11–Ru(s)": [2.12], "C13–Ru(s)": [2.38, 2.39], "C17–Ru(s)": [2.08, 2.33, 2.46], "O18–Ru(s)": [2.2], "C19–Ru(s)": [1.99], "O20–Ru(s)": [2.32]}, "own_bonds_Å": {"C2–C4": 1.47, "C4–C6": 1.43, "C6–C8": 1.5, "C8–C11": 1.51, "C2–C13": 1.45, "C11–C13": 1.46, "Ru1–C15": 1.89, "C15–O16": 1.16, "Ru1–C17": 2.02, "C17–O18": 1.25, "Ru1–C19": 2.06, "C19–O20": 1.23}, "bader_charge_e": -1.28, "bader_charges_e": {"Ru1": 0.47, "C2": -0.13, "C4": -0.11, "C6": -0.1, "C8": 0.06, "C11": -0.14, "C13": -0.16, "C15": 0.88, "O16": -1.11, "C17": 0.41, "O18": -1.08, "C19": 0.55, "O20": -1.11}, "work_function_eV": {"clean": 4.87, "with_it": 4.69}, "d_band_centre_of_the_bonded_atoms_when_clean_eV": -1.44, "largest_move_of_a_slab_atom_Å": 0.13, "wavenumbers_cm-1": "175i 51 58 80 86 95 118 128 145 164 182 228 244 261 291 301 323 351 359 393 398 414 438 463 469 508 518 519 552 638 709 777 806 835 872 907 918 937 989 1050 1092 1120 1153 1250 1282 1333 1338 1347 1380 1403 1416 1519 1947 2816 2984 2996 2997 3030 3031 3051", "structure_Å": "Ru1 0.00 0.00 0.90; C2 -1.41 -4.52 1.84; H3 -0.97 -5.40 2.34; C4 -0.51 -3.38 1.64; H5 0.56 -3.61 1.64; C6 -0.87 -2.09 2.17; H7 -0.08 -1.62 2.76; C8 -2.26 -1.91 2.71; H9 -2.62 -0.87 2.63; H10 -2.19 -2.11 3.80; C11 -3.27 -2.87 2.12; H12 -4.29 -2.76 2.52; C13 -2.82 -4.25 1.98; H14 -3.49 -5.06 2.31; C15 0.18 1.05 2.47; O16 0.27 1.70 3.42; C17 -1.89 0.68 0.68; O18 -2.75 1.32 1.31; C19 1.71 -1.12 1.16; O20 2.28 -2.05 1.72; Ru(s) -0.86 1.39 -1.45; Ru(s) 0.46 -1.05 -1.54; Ru(s) -2.15 -0.86 -0.69; Ru(s) 1.15 2.45 -0.12; Ru(s) 2.51 0.14 -0.16; Ru(s) -2.13 -5.45 0.03; Ru(s) -0.90 -3.23 -0.68; Ru(s) -3.51 -3.09 0.02; Ru(s) -3.52 1.54 -0.74; Ru(s) 3.70 -2.29 -0.10"}}, "notes": ["Whatever has over nine atoms other than H is in a wider cell than the rest. Each energy is taken against its own cell's clean slab."], "doubts": ["Some of these results are doubtful; see the notes after them."], "notes_on_the_results": {"doubts": ["Ru(cyclo[CH2CHCHCHCHCH])(CO)3* has a ring that lies on the slab, and holds its Ru by only one carbon, so it's well on the way to splitting."]}, "run_times": ["a search for a fragment's poses with the learned potential PET-MAD (120 atoms): 1,455 s on 16 vCPUs (AMD EPYC).", "a search for a step's saddles with the learned potential PET-MAD (120 atoms): 2,890 s on 16 vCPUs (AMD EPYC).", "rev-vdW-DF2 search for a saddle and its ends in our DFT code, with the learned potential PET-MAD choosing the steps (120 atoms): 2,253 s on 16 vCPUs (AMD EPYC).", "rev-vdW-DF2 relaxation of a slab in our DFT code (100 atoms): 60 s on 16 vCPUs (AMD EPYC).", "rev-vdW-DF2 single point on a slab in our DFT code, with a search for lower electronic states, 3 runs (100 to 120 atoms): 44 to 729 s each on 16 vCPUs (AMD EPYC).", "r²SCAN+rVV10 single point on a slab in our DFT code, with a search for lower electronic states, 2 runs (100 to 120 atoms): 226 to 924 s each on 16 vCPUs (AMD EPYC, Intel Xeon).", "optB88-vdW single point on a slab in our DFT code, with a search for lower electronic states, 2 runs (100 to 120 atoms): 54 to 93 s each on 16 vCPUs (AMD EPYC).", "RPBE single point on a slab in our DFT code, with a search for lower electronic states, 2 runs (100 to 120 atoms): 53 to 59 s each on 16 vCPUs (AMD EPYC, Intel Xeon).", "searches for saddles and their ends with a learned potential, and not DFT (120 atoms): 30 s on one shared H100.", "rev-vdW-DF2 force constants of an adsorbate by finite differences in our DFT code, 4 runs (120 atoms): 1,037 to 1,566 s each on 16 vCPUs (AMD EPYC, Intel Xeon)."]}